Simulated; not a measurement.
{"formula": "Na3Ca2USe6", "space_group": "C2/m", "property": "refractive index and optical absorption", "method": {"name": "r²SCAN+rVV10 by independent particles, moved to HSE06's gap, without excitons, local fields, phonons or spin–orbit coupling", "program": "dft", "known_error": "We have no test on magnets, and in our tests on 54 other crystals with direct gaps over 1.2 eV, it missed the refractive index measured below the gap by 3% on average."}, "notes": ["In a magnet one shift for all transitions is crude, and those within an ion's own shell, which colour many such crystals, are missing. With uranium, spin–orbit coupling could lower the edge by anything from almost nothing to about 1.2 eV, and no value from this spectrum is corrected for that. If p, d or f levels of uranium form a band edge, spin–orbit coupling mixes them, which can brighten a weak or forbidden transition, though not one that parity forbids. r²SCAN+rVV10 misplaces the f levels of uranium, so the transitions from or to them are unreliable.", "Spin–orbit coupling, which is left out, splits a partly filled f shell, and may change the gap and this spectrum markedly.", "The onsets share the error of HSE06's gap. We have no test on such magnets, and in our tests on four magnetic dioxides of actinides HSE06 missed the measured gap by 0.3 eV on average.", "The remaining notes are on the crystal's structure and ground state.", "A partly filled 5f shell has several states in r²SCAN, and a calculation can end in one that is up to 0.1 eV per atom above the lowest, with another gap and another ranking of the magnetic orders.", "The ground state's moments on uranium are the spins alone, without the orbital moments that spin–orbit coupling brings. The real moments on uranium, and their order, may be quite different, or they may vanish.", "r²SCAN puts the filled 5f levels of uranium too high and the empty ones too low, so the real gap may be much wider than r²SCAN's.", "With spin–orbit coupling a gap in r²SCAN+rVV10 is usually too narrow, so it needn't be nearer the real one than the gap without.", "r²SCAN+rVV10 can choose the wrong magnetic order, or give one to a crystal that really has none."], "caution": "The crystal's structure or ground state is in some doubt; see the notes after the results.", "values": {"refractive_index_at_long_wavelengths": 2.31, "electronic_permittivity": 5.35, "refractive_index_at_589_nm": 2.5, "refractive_index_at_589_nm_by_polarisation": {"nearly perpendicular to the ab plane": 2.43, "at 7° from b": 2.54, "at 7° from a": 2.55}, "birefringence_at_long_wavelengths": 0.082, "birefringence_at_589_nm": 0.118, "abbe_number": null, "onset_of_direct_absorption_at_1_per_μm_eV": 2.71, "onset_above_band_gap_eV": 0.36, "onset_of_direct_absorption_at_10_per_μm_eV": 2.89, "direct_absorption_at_589_nm_per_μm": 0, "efficiency_of_an_ideal_solar_cell_0.5_μm_thick_by_direct_absorption_percent": 8.0}, "structure": {"cell": {"a": 7.2, "b": 12.471, "c": 7.23, "beta": 109.48}, "sites": [["Na", "2a", 0, 0, 0], ["Na", "4g", 0, 0.3306, 0], ["Ca", "4h", 0, 0.1665, 0.5], ["U", "2d", 0, 0.5, 0.5], ["Se", "4i", 0.2629, 0, 0.7313], ["Se", "8j", 0.2358, 0.3421, 0.7342]], "relaxed_in": "r²SCAN+rVV10", "starting_structure": "a calculated one from the Alexandria database"}, "ground_state": {"method": "r²SCAN+rVV10", "program": "dft", "energy_above_hull_meV_per_atom": 0, "magnetic_order": "antiferromagnetic"}, "notes_on_the_results": {"notes": ["Every transition is moved up by 0.97 eV, which makes the least direct gap 2.41 eV, as in HSE06. The band gap in HSE06 is 2.35 eV, and without phonons nothing is absorbed between the two.", "The transition across r²SCAN+rVV10's least direct gap is forbidden or nearly so: its Kane energy 2|p|²/m is under 0.01 eV. The first transition at that point whose mean Kane energy is 1 eV or more lies 2.78 eV higher.", "Direct absorption that is under 1 per μm, but can still matter in a thick piece, begins at the least direct gap of 2.41 eV.", "The polarisations' onsets lie close together: their spread, from where one reaches 1 per μm to where all do, is 0.05 eV.", "Up to 9 eV, the mean ε₂, smoothed by 0.1 eV, has peaks of 4.2 at 4.0 eV, 5.9 at 5.6 eV and 7.7 at 8.1 eV.", "The mean index rises by 0.2342 from 656 to 486 nm, for an Abbe number of 6.4, which doesn't count, since the crystal absorbs at or near those wavelengths.", "Sunlight (AM1.5G) offers 8.2 mA/cm² above the band gap of 2.35 eV, of which a film 500 nm thick on a mirror, with no reflection at its front, absorbs 4.3 by direct transitions. With only the radiative loss of a perfect absorber with that gap, a film's efficiency would be 8.0%.", "The remaining notes are on the crystal's structure and ground state.", "The ground state's band edges weren't searched for again with spin–orbit coupling, so its gap with that may be too wide."]}, "run_times": {"this_property": ["HSE06 single point with band energies (24 atoms, 18 k-points, bands at 9 k-points, spin-polarised): 20 min on 32 vCPUs (Intel Xeon).", "PBEsol+U single point, 2 runs (24 atoms, 4 k-points, spin-polarised): 27 to 53 s each on 4 vCPUs (Intel Xeon).", "PBEsol+U single point (24 atoms, 4 k-points, spin-polarised): 93 s on 16 vCPUs (Intel Xeon).", "PBEsol+U search for the lowest filling of the orbitals (24 atoms, 4 k-points, spin-polarised, light settings): 1.8 min on 4 vCPUs (Intel Xeon).", "HSE06 single point with band energies, with its SCF unconverged, 2 runs (24 atoms, 18 k-points, bands at 9 k-points, spin-polarised): 8.1 to 11 min each on 32 vCPUs (Intel Xeon).", "r²SCAN+rVV10 single point with independent-particle optics, 2 runs (24 atoms, 90 k-points, spin-polarised): 3.0 min (1 k-point for the optics, 80 empty bands) and 1.9 h (155 empty bands, k·p interpolation between the k-points) on 16 vCPUs (Intel Xeon).", "Together these used 53 vCPU-hours."]}}